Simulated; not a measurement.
{"defect": "Si in place of Hf", "place": "2.4 Å from the electrode's outer plane at interface 1", "stack": "amorphous HfO₂ between TaN(001) electrodes", "series": ["Si in place of the oxide's cation, in a stack of amorphous HfO₂ between TaN(001) electrodes, by its depth", "Impurities in place of the oxide's cation at interface 1, in a stack of amorphous HfO₂ between TaN(001) electrodes, by the element", "Si in place of the oxide's cation at the interface, for amorphous HfO₂ between electrodes, by the electrode"], "model": "The clean cell has 301 atoms and an area of 126 Å², with sides of 11.2 and 11.2 Å. It repeats the electrode and the oxide with no vacuum, so it's a shorted capacitor with two interfaces, whose outer planes of metal are 18.6 Å apart. The electrode is 5 atomic planes of stoichiometric rock-salt TaN(001). It has r²SCAN's lattice. The oxide has its exact formula, with no further oxygen for the electrode. So thin a glass lies partly in layers along the electrodes. The learned potential PET-MAD melted the oxide and cooled it over 19 ps to its bulk's density, with springs that kept the electrode whole and the layers from mixing. r²SCAN took the lowest of 3 such stacks, moved oxygen between its faces and its middle to let out a frozen charge, tried 28 local disturbances on it (none of the last round lowered it by over 0.06 eV), and relaxed its atoms and period. It is one model, and a real interface has many structures. A barrier comes from a straight line through the oxide's inner potentials, extended towards the metal, though in a glass they can bend. ", "method": "Plane-wave PAW DFT, with waves that fade out about a cutoff of 510 eV and end at 561, a shifted 2×2×1 k-mesh and 0.2 eV of Gaussian smearing, extrapolated to none. The meta-GGA r²SCAN relaxed all the atoms. The screened hybrid HSE06, the meta-GGA LAK and the GGA PBEsol are single points on its structures. Each functional's last run had a search for lower electronic states, and a free spin unless a note says otherwise. A hybrid gives the oxide the widest gap of these, and is the least suited to the metal. The learned potential PET-MAD relaxed 14 starts at this site. r²SCAN relaxed 3 of the resulting forms. Before r²SCAN's lowest form was chosen, another learned potential relaxed 64 distortions of the best so far, and r²SCAN relaxed 3 of the new forms that it gave. The lattice is the clean stack's. Every formation energy includes r²SCAN's step to a 4×4×1 mesh, which is +0.02 eV. The oxide's band edges are its bulk's in the same functional, lined up by the potential at its inner atoms. A glass's lie in the tails of its bands. The cell is neutral, so any charge on the defect comes from the electrodes, whose Fermi level sets it. Every value is for this cell's 8.0 × 10¹³ defects per cm², with no correction to a lone defect. Inside the oxide that density favours smaller charges, lowers a positive defect's levels and raises a negative one's. No value has vibrations or temperature.", "known_errors": "Against 10 measured barriers for electrons, in stacks with stoichiometric interfaces, HSE06 was 1.34 eV off on average (42% of their size), mostly too low. That failed our check, as it did no better between like cases than predicting no change. Against 8 measured barriers for electrons, in stacks with oxidised interfaces, HSE06 was 0.80 eV off on average (25% of their size), mostly too low. That failed our check, as it did no better between like cases than predicting no change. A defect's shift of the barrier had the measured sign in 9 of 9 cases in HSE06, as a median over sites, though 7 of those medians were under 0.1 eV. No formation energy or size of a shift was checked. Where this model's barriers differ from a real gate's, a defect inside the oxide can take another charge there, and its energy differs by about its charge times that. In r²SCAN, doubling the cell's area (at one k-point) lowered the formation energies of charged defects inside the oxide by 0.07 to 0.21 eV in HfO₂ (four cases, averaging 3.5% of their mean size) and by 0.4 to 0.5 eV in SiO₂ (three, 23%). It moved two in amorphous Al₂O₃ by −0.1 and +0.7 eV, the second of which had rebuilt the small cell's glass, and two at an interface by up to 0.06 eV. A harder search, from other random starts, agreed within 0.02 eV in 22 of 23 sampled cases, and lowered one O vacancy in a glass by 1.4 eV (23%). Both used only PET-MAD. Further starts from another learned potential lowered 5 of 50 cases by over 0.1 eV, by a median of 0.4 eV (19%) and up to 4.8, and the method says whether this case had those. No search annealed, so a lower form can still be missed, above all in a glass.", "notes": ["In r²SCAN the bonding also changed over 5 Å from the defect (N121–Hf183, O258–Hf280 and Hf162–O180), which is particular to this model, and the bands' shifts include that dipole. Atoms there moved by up to 1.1 Å, so in another cell the energy could differ by half an eV or more."], "conventions": "A formation energy exchanges atoms with Si and hcp Hf. A solid element has its r²SCAN structure and no spin, and a hybrid's energy for a metal is a doubtful zero. Edges and peaks count from the Fermi level, and the near atoms' places from the defect, with z rising through the oxide from interface 1 to 2. The barrier runs from the Fermi level to the oxide's conduction edge. The bands' shift fades towards a far electrode because the two are shorted. The barrier's shift follows that of the bands back to the nearer interface, and a positive one raises the electrode's effective work function. A peak is one in the density of Kohn–Sham states on the oxide's atoms near the defect, between −5 and +2.8 eV, and isn't a charge transition level. An orbital of both spins that lay wholly on those atoms would count as two states.", "the_site_in_the_clean_stack_in_r²SCAN": [{"atom": "Hf265", "bonds_angstrom": ["O 2.01", "O 2.10", "O 2.14", "O 2.21", "N 2.28", "O 2.42", "O 2.70"], "bader_charge": 2.52}], "formation_energy_eV": {"HSE06": 2.85, "LAK": 2.77, "r²SCAN": 2.97, "PBEsol": 2.92}, "shift_of_that_barrier_eV": {"HSE06": -0.11, "LAK": -0.07, "r²SCAN": -0.05, "PBEsol": -0.01}, "agreement_of_the_functionals": {"formation_energy": "the same sign in all, with a spread of 0.20 eV, or 7% of its mean size", "shift_of_the_barrier": "within 0.02 eV of zero in some, with a spread of 0.10 eV"}, "relaxed_structure": {"r²SCAN": {"bonds_angstrom": {"Si302": {"O293": 1.66, "O181": 1.68, "O205": 1.68, "N105": 1.7}}, "new_bonds_between_host_atoms_angstrom": {"N105–Hf269": 2.19, "N121–Hf183": 2.53, "O161–Hf206": 2.55, "O171–Hf186": 2.31, "O258–Hf280": 2.14}, "broken_bonds_angstrom": {"Ta81–N105": 3.74, "N105–Ta109": 3.33, "N105–Ta130": 3.35, "Hf162–O180": 2.87, "Hf165–O181": 2.99, "O171–Hf221": 3.02, "Hf186–O258": 3.6, "O256–Hf269": 3.19}, "largest_move_of_a_host_atom_angstrom": {"within 5 Å": 1.44, "beyond": 1.06}, "near_atoms_angstrom": {"Si302": [0.0, 0.0, 0.0], "O293": [1.42, -0.48], "O181": [0.1, -1.6, -0.5], "O205": [-0.06, -0.21, 1.67], "N105": [-1.26, 0.77, -0.84], "Ta109": [-0.1, -1.75, -2.67], "Ta130": [1.54, 0.91, -2.68], "O233": [-2.08, 1.54, 1.99], "O208": [2.91, -0.16, 1.55], "O161": [0.7, 2.58, 1.97], "O264": [-1.12, -2.79, 1.57], "O212": [-0.91, 3.27, -0.32], "Hf186": [-0.3, 1.31, 3.16], "Hf269": [-2.66, 2.24, -0.04], "Ta110": [-2.84, -0.07, -2.05], "Ta123": [-0.88, 2.49, -2.38], "N115": [2.07, -1.27, -2.64]}}}, "other_minima_without_the_electronic_search": {"r²SCAN": [{"eV_higher": 0.18, "bonded_to": "three O and one Hf"}, {"eV_higher": 0.33, "bonded_to": "three O and one N"}, {"eV_higher": 0.55, "bonded_to": "three O and one Hf"}, {"eV_higher": 0.63, "bonded_to": "three O and one Hf"}]}, "electrons": {"HSE06": {"oxide_edges_nearest_the_defect_in_the_clean_stack_eV": {"valence": -4.27}, "those_edges_as_the_layer_of_defects_shifts_them_eV": {"valence": -4.43, "conduction": 1.12}, "peaks_that_it_adds_in_that_gap": [{"eV": -4.19, "state": "filled", "states_on_the_near_atoms": 0.7, "mostly_on": ["O212"]}], "bader_electrons_gained_by_the_electrode": 1.35, "bader_charges": {"Si302": 3.25, "O293": -1.55, "O181": -1.56, "O205": -1.54, "N105": -2.01}, "their_changes_from_the_clean_stack": {"O293": -0.21, "O181": -0.15, "O205": -0.18, "N105": -0.13}, "spin_on_the_near_atoms_muB": 0.0, "shift_of_the_oxide's_bands_eV_by_distance_from_that_interface": {"4 Å": -0.19, "7 Å": -0.1, "10 Å": -0.07, "12 Å": -0.07, "15 Å": -0.05}}, "LAK": {"oxide_edges_nearest_the_defect_in_the_clean_stack_eV": {"valence": -3.65}, "those_edges_as_the_layer_of_defects_shifts_them_eV": {"valence": -3.76, "conduction": 0.82}, "peaks_that_it_adds_in_that_gap": [{"eV": -3.63, "state": "filled", "states_on_the_near_atoms": 0.8, "mostly_on": ["O212"]}], "bader_electrons_gained_by_the_electrode": 1.39, "bader_charges": {"Si302": 3.3, "O293": -1.56, "O181": -1.57, "O205": -1.55, "N105": -2.05}, "their_changes_from_the_clean_stack": {"O293": -0.22, "O181": -0.16, "O205": -0.19, "N105": -0.11}, "spin_on_the_near_atoms_muB": 0.0, "shift_of_the_oxide's_bands_eV_by_distance_from_that_interface": {"4 Å": -0.13, "7 Å": -0.06, "10 Å": -0.05, "12 Å": -0.05, "15 Å": -0.03}}, "r²SCAN": {"oxide_edges_nearest_the_defect_in_the_clean_stack_eV": {"valence": -3.52}, "those_edges_as_the_layer_of_defects_shifts_them_eV": {"valence": -3.62, "conduction": 0.83}, "peaks_that_it_adds_in_that_gap": "none found", "bader_electrons_gained_by_the_electrode": 1.34, "bader_charges": {"Si302": 3.27, "O293": -1.54, "O181": -1.55, "O205": -1.53, "N105": -2.0}, "their_changes_from_the_clean_stack": {"O293": -0.23, "O181": -0.16, "O205": -0.2, "N105": -0.15}, "spin_on_the_near_atoms_muB": 0.0, "shift_of_the_oxide's_bands_eV_by_distance_from_that_interface": {"4 Å": -0.1, "7 Å": -0.05, "10 Å": -0.04, "12 Å": -0.04, "15 Å": -0.02}}, "PBEsol": {"oxide_edges_nearest_the_defect_in_the_clean_stack_eV": {"valence": -3.16}, "those_edges_as_the_layer_of_defects_shifts_them_eV": {"valence": -3.21, "conduction": 0.68}, "peaks_that_it_adds_in_that_gap": "none found", "bader_electrons_gained_by_the_electrode": 1.25, "bader_charges": {"Si302": 3.16, "O293": -1.49, "O181": -1.5, "O205": -1.48, "N105": -1.91}, "their_changes_from_the_clean_stack": {"O293": -0.23, "O181": -0.17, "O205": -0.2, "N105": -0.15}, "spin_on_the_near_atoms_muB": 0.0, "shift_of_the_oxide's_bands_eV_by_distance_from_that_interface": {"4 Å": -0.06, "7 Å": -0.01, "10 Å": -0.01, "12 Å": -0.01, "15 Å": -0.01}}}, "run_times": ["search of the defect's forms with the learned potential PET-MAD (301 atoms): 231 s on 16 vCPUs (AMD EPYC).", "relaxation with r²SCAN, 8 runs (301 atoms): 140 to 1,763 s each on 32 vCPUs (AMD EPYC, AMD EPYC 9755, Intel Xeon).", "single point with r²SCAN, 4 runs (301 atoms): 437 to 4,242 s each on 32 vCPUs (AMD EPYC, AMD EPYC 9755, Intel Xeon).", "relaxations with a learned potential, and not DFT (301 atoms): 23 s on one shared H100.", "single point with HSE06 (301 atoms): 314 s on one H200.", "single point with HSE06 (301 atoms): 403 s on one H100.", "single point with LAK, 2 runs (301 atoms): 1,322 to 6,228 s each on 32 vCPUs (AMD EPYC, AMD EPYC 9755).", "single point with PBEsol, 2 runs (301 atoms): 747 to 3,533 s each on 32 vCPUs (AMD EPYC, AMD EPYC 9755)."]}